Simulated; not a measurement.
{"formula": "WRh3", "space_group": "P6_3/mmc", "property": "core-level shift in X-ray photoemission", "of": {"line": "W 4f", "reference": "tungsten, in space group 229"}, "method": {"name": "r²SCAN without spin–orbit coupling, with a core electron lifted to the Fermi level on one atom in a supercell of 48 atoms, and the valence electrons relaxed (ΔSCF). Our own script subtracts the reference crystal's result", "program": "VASP 6.6.1", "known_error": "In our tests on 43 lines of metals it missed the measured shifts by 0.3 eV on average, and Pd's and Pt's in intermetallics were about 0.6 too high."}, "notes": ["A positive shift is a higher binding energy than the reference's. The initial-state part is from the level's depth in the ground state, and the screening part is positive where the hole is screened less well than in the reference. Satellites, vibrations and surfaces are left out.", "The level's depth is from the crystal's own cell, and the screening part from two runs of the supercell with the same settings, with the hole and without. There the hole's atom is a species of its own, and the others may have softer PAW files.", "The reference was calculated at its measured structure."], "caution": "The crystal's structure or ground state is in some doubt; see the notes after the results.", "structure": {"cell": {"a": 5.467, "c": 4.34}, "sites": [["W", "2c", "1/3", "2/3", 0.25], ["Rh", "6h", 0.833, 0.666, 0.25]], "relaxed_in": "r²SCAN", "starting_structure": "a measured one from the Crystallography Open Database"}, "values": {"binding_energy_from_the_fermi_level_eV": 32.01, "binding_energy_shift_eV": 0.61, "initial_state_part_eV": 0.85, "screening_part_eV": -0.24, "counted_from": "the Fermi level", "reference_counted_from": "the Fermi level"}, "ground_state": {"method": "r²SCAN", "program": "our DFT code", "energy_above_hull_meV_per_atom": 0, "magnetic_order": "none"}, "notes_on_the_results": {"notes": ["The remaining notes are on the crystal's structure and ground state.", "Learned potentials relaxed some other structures of this formula and put them higher, and DFT didn't calculate them, so one may still be lower."]}, "run_times": {"this_property": ["VASP, r²SCAN ground state with its core levels, 2 runs: 26 s (1 atom, 24×24×24 k-mesh) and 86 s (8 atoms, 972 k-points) on 16 vCPUs (AMD EPYC).", "VASP, r²SCAN ΔSCF core-level binding energy from a ground state and a core-hole run, 2 runs (4×4×4 k-mesh): 5.2 min (27 atoms) and 9.2 min (48 atoms) on 16 vCPUs.", "Together these used 4.4 vCPU-hours.", "Its runs, timed or not, include those on its reference."]}}